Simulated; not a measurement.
{"formula": "Li4ZnAl3", "space_group": "P-4m2", "property": "orbital make-up of the electronic states", "method": {"name": "r²SCAN, with Löwdin's projections of the states", "program": "our DFT code", "known_error": "In our tests on 61 crystals, our DFT code and VASP agreed within 0.05 eV on a centre and 1 point on a share nine times in ten, but another choice of orbitals often changes a share by 10 to 60% of itself, and typically moves a centre by 0.1 eV, or by 0.3 for an early metal's d and 0.7 for a metal's p."}, "notes": ["Our DFT code projects the states on free atoms' orbitals, made orthogonal by Löwdin's method, and our own script averages over energy, so counts and shares are approximate.", "A shell's centre is the mean energy of the middle 80% of its filled states, over all its element's atoms, and its marks are the means around their 10% and 90% points. Its count includes its share of the bonds, so a formally empty shell has one too.", "In our tests against measurement (in arXiv:1505.05245 and arXiv:2007.11150), r²SCAN put the d states of Zn and Cd 1.6 to 3.2 eV too high.", "Energies are from the Fermi level, and states are counted down to −17 eV. A shell may have gaps between its marks, so its centre is a mean and needn't be a level. Weight in a distant band can pull a mark far out, and the centre too.", "Densities of states are of both spins, and are converged to about 5%, except beside narrow peaks and in dips. Those at the Fermi level are averaged over about 0.1 eV, so beside a steep edge they take in its tail.", "The rest of the states lies in shells that aren't named, such as most elements' outer s, or in no orbital, as between the atoms. Most metals' empty p shells aren't projected on, so their neighbours' counts and shares take in part of that weight."], "structure": {"cell": {"a": 4.414, "c": 6.267}, "sites": [["Li", "1a", 0, 0, 0], ["Li", "1c", 0.5, 0.5, 0.5], ["Li", "2g", 0, 0.5, 0.2383], ["Zn", "1b", 0.5, 0.5, 0], ["Al", "1d", 0, 0, 0.5], ["Al", "2g", 0, 0.5, 0.7576]], "relaxed_in": "r²SCAN", "starting_structure": "a calculated one from the Open Quantum Materials Database"}, "values": {"filled_shells": {"Zn 3d": {"electrons_per_atom": 10.0, "centre_eV": -7.51, "lower_mark_eV": -7.7, "upper_mark_eV": -7.4}, "Al 3p": {"electrons_per_atom": 2.9, "centre_eV": -2.58, "lower_mark_eV": -5.8, "upper_mark_eV": -0.7}}, "states_at_the_fermi_level_per_eV_per_atom": 0.17, "mean_states_per_eV_per_atom_in_ranges_from_the_fermi_level": {"−1.5 to 0 eV": 0.26, "−0.3 to 0 eV": 0.18, "0 to 0.3 eV": 0.17, "0 to 1.5 eV": 0.15}, "shares_at_the_fermi_level_percent": {"Al 3p": 74, "Zn 3d": 1, "the rest": 25}, "states_at_the_fermi_level_per_eV_per_atom_of_its_element": {"Zn 3d": 0.007, "Al 3p": 0.33}}, "ground_state": {"method": "r²SCAN", "program": "our DFT code", "energy_above_hull_meV_per_atom": 0, "magnetic_order": "none"}, "notes_on_the_results": {"notes": ["Within 1.5 eV of the Fermi level the density of states, per eV and atom and averaged over about 0.1 eV, is highest (0.41) at the upper end of that range. Within 1.5 eV of the Fermi level it is lowest (0.064) at +0.90 eV."]}, "run_times": {"this_property": ["Our DFT code, r²SCAN single point with density of states (8 atoms, 384 k-points, 2,475-point k-mesh for the density of states): 10 s on 16 vCPUs (Intel Xeon)."]}}